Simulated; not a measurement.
{"material": "amorphous Si₈₁Al₁₉ oxide", "nominal_atomic_percent": {"Al": 6.54, "O": 65.58, "Si": 27.88}, "how_its_cells_were_made": "The learned potential PET-MAD-S 1.6 cooled 6 melts of about 99 atoms (starting temperature 3800 to 4400 K) at 83 to 97 K/ps, with its pressure corrected to DFT's, to 45% of their starting temperature, and then to 300 K in a few ps. VASP, in r²SCAN+rVV10 without spin, then relaxed each glass's atoms and volume at 0 K. Springs kept the hot anions from pairing. So fast a quench leaves more disorder than a real glass has, and the composition may really crystallise or unmix.", "cells": 6, "density": {"method": "The volume that VASP's r²SCAN+rVV10 gave after the learned potential's quench.", "known_error": "It was 4% from the measured density (root mean square) in 45 oxide glasses and dense films.", "g_per_cm3": 2.3}, "thermal_conductivity": {"method": "Calculated by the harmonic theory of Allen and Feldman, in r²SCAN+rVV10 without spin, by our plane-wave PAW DFT code. That relaxed each cell's atoms again at its volume, to 0.003 eV/Å, and found its force constants by perturbation theory, at 500 eV and Γ. They were interpolated to 4×4×4 wavevectors, with the long-ranged forces of the Born charges. A mode's diffusivity sums its couplings to the others by the heat flux, and we gave that sum's delta function a Gaussian's standard deviation of 1.4 to 1.6 meV, which is four spacings of the lower half of the modes. The modes have Bose–Einstein statistics, and the structure is frozen at every temperature. Anharmonicity, the long free paths of sound waves, any electrons' heat and a film's interfaces are left out.", "known_error": "It usually reads low, and it failed its check on films. For about 55 bulk oxide glasses at room temperature, it gave a median 0.8 of the measured value, and 0.65 to 1.1 for eight in ten. About a quarter of those were measured as diffusivities, which we multiplied by our own heat capacities. For 19 oxide and nitride films the median was 0.8 too, but that range was 0.5 to 1.6, and it predicted the changes between one laboratory's films no better than assuming none. In–Zn and In–Ga–Zn oxides read 0.45 to 0.75, and no oxide of Hf or Zr could be checked. Other temperatures are nearly unchecked, and the cold values can be much lower still, as Si₃N₄'s was at 100 K.", "numerical_tests": "In tests on three to fourteen oxide cells each, other k-points, a higher cutoff or HSE06 moved the value at 300 K by under 2%. Twice the atoms moved Al₂O₃'s by 2%, and SiO₂'s by −1 ± 8%. VASP's force constants, with our own sum, agreed within 3% in two cells.", "at_300_k_w_per_m_k": 0.939, "its_standard_error_over_the_cells": 0.02, "by_cell_at_300_k_w_per_m_k": {"1": 0.99, "2": 0.956, "3": 0.87, "4": 0.951, "5": 0.971, "6": 0.898}, "thermal_diffusivity_at_300_k_mm2_per_s": 0.549, "by_temperature_w_per_m_k": {"100 K": 0.457, "150 K": 0.642, "200 K": 0.772, "250 K": 0.868, "300 K": 0.939, "400 K": 1.04, "500 K": 1.1, "600 K": 1.14}}, "minimum_thermal_conductivity": {"method": "Cahill and Pohl's formula, for comparison, with the speeds of sound from Voigt's averages of VASP's r²SCAN+rVV10 elastic constants. For those a learned potential proposed how the ions follow a strain.", "known_error": "For about 75 oxides and nitrides, the value at 300 K was a median 1.0 times the measured one, and 0.7 to 1.6 for eight in ten. Such cells' Young's moduli average about a fifth under the measured ones, so the speeds are probably a tenth low.", "longitudinal_and_transverse_speeds_km_per_s": [6.1, 3.62], "at_300_k_w_per_m_k": 1.1, "at_high_temperature_w_per_m_k": 1.2}, "thermodynamics": {"method": "Our harmonic sums over the same r²SCAN+rVV10 modes of our DFT code, at constant volume.", "known_error": "They weren't checked against measurements. They leave out anharmonicity, expansion, the glass transition and the configurational entropy.", "heat_capacity_j_per_g_k": {"100 K": 0.264, "150 K": 0.416, "200 K": 0.545, "250 K": 0.653, "300 K": 0.744, "400 K": 0.882, "500 K": 0.976, "600 K": 1.04}, "vibrational_entropy_at_300_k_j_per_k_and_mole_of_atoms": 14.2, "zero_point_energy_mev_per_atom": 103.0}, "vibrations": {"method": "Our sums over the same harmonic r²SCAN+rVV10 modes and Allen–Feldman diffusivities of our DFT code, with the cells pooled. A participation ratio is 1 where all atoms share a mode's energy equally.", "known_error": "They weren't checked against measurements. In four cells of various glasses, VASP's wavenumbers agreed within about 5 cm⁻¹ (root mean square). So small a cell describes the lowest band poorly, and overstates a localised mode's participation ratio.", "columns": ["per cent of the modes", "their mean diffusivity in mm²/s", "per cent of the conductivity at 300 K", "their mean participation ratio at Γ", "per cent of the infrared intensity at Γ, by the Born charges of every cell"], "by_wavenumber_per_cm": {"0 to 100": [5.9, 0.937, 16.7, 0.47, 0.1], "100 to 200": [11.5, 0.814, 27.2, 0.51, 0.4], "200 to 300": [12.1, 0.641, 21.1, 0.49, 1.3], "300 to 400": [13.4, 0.472, 15.4, 0.49, 4.6], "400 to 500": [11.6, 0.33, 8.1, 0.46, 10.6], "500 to 600": [5.8, 0.31, 3.1, 0.39, 3.6], "600 to 700": [5.3, 0.426, 3.2, 0.35, 4.1], "700 to 800": [7.3, 0.307, 2.5, 0.33, 5.4], "800 to 900": [6.6, 0.169, 1.1, 0.23, 8.2], "900 to 1000": [2.2, 0.053, 0.1, 0.06, 6.1], "1000 to 1100": [8.4, 0.146, 0.6, 0.16, 38.6], "1100 to 1200": [7.5, 0.273, 0.8, 0.22, 14.3], "1200 to 1300": [2.4, 0.259, 0.2, 0.12, 2.8]}}, "dielectric_response": {"method": "Perturbation theory in r²SCAN+rVV10 by our DFT code, on a shifted 2×2×2 mesh, with the ions' part from the harmonic modes at Γ. One soft mode can dominate that part in a cell, so these are medians over every cell.", "known_error": "These weren't themselves checked against measurements. In 356 oxide cells both constants were a median 2% above those of a method in VASP, whose static constant erred by about 25% against measured oxides. That one was 1.6 to 1.8 times too high for five of nine films with much La or Zr, and only 0.4 to 0.6 of the four highest measured constants, those of Nb₂O₅, SrTa₂O₆, LaLuO₃ and a bismuth borate.", "electronic_dielectric_constant": 2.2, "static_dielectric_constant": 4.18, "mean_born_charges_e": {"Al": 2.61, "O": -1.62, "Si": 3.2}}, "run_times": ["r²SCAN+rVV10 relaxation, perturbation theory with a field and Allen–Feldman sums in our DFT code, 6 runs (96 to 104 atoms): 349 to 479 s each on 16 vCPUs (AMD EPYC)."]}